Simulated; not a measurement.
{"formula": "Cs3Ca2PaTe6", "space_group": "C2/m", "property": "orbital make-up of the electronic states", "method": {"name": "r²SCAN+rVV10, with Löwdin's projections of the states", "program": "our DFT code", "known_error": "In our tests on 61 crystals, our DFT code and VASP agreed within 0.05 eV on a centre and 1 point on a share nine times in ten, but another choice of orbitals often changes a share by 10 to 60% of itself, and typically moves a centre by 0.1 eV, or by 0.3 for an early metal's d and 0.7 for a metal's p."}, "notes": ["Our DFT code projects the states on free atoms' orbitals, made orthogonal by Löwdin's method, and our own script averages over energy, so counts and shares are approximate.", "A shell's centre is the mean energy of the middle 80% of its filled states, over all its element's atoms, and its marks are the means around their 10% and 90% points. Its count includes its share of the bonds, so a formally empty shell has one too.", "Energies are from the valence-band top, and states are counted down to −12 eV, or −17 for Cs 5p, Pa 6d, Te 5s and Te 5p. A shell may have gaps between its marks, so its centre is a mean and needn't be a level. Weight in a distant band can pull a mark far out, and the centre too.", "In reality the 5f states of Pa are much changed by spin–orbit coupling and by correlation, which are left out, so their figures are only a rough guide.", "The shares of the highest filled and the lowest empty state are means over any states that are degenerate with them. Those within 0.3 eV can differ, since a flatter band nearby can outweigh that state.", "The rest of the states lies in shells that aren't named, such as most elements' outer s, or in no orbital, as between the atoms. Most metals' empty p shells aren't projected on, so their neighbours' counts and shares take in part of that weight.", "The empty d shell of Ca is projected on for the shares, and not for the counts.", "The empty d shell of Cs isn't projected on, so the other atoms' shares take in part of that weight.", "The d shells of Ca and Pa are wide enough to take in part of the neighbours' states, so their weight in the filled states can be too high.", "These states are calculated without spin–orbit coupling, which would split Cs 5p and Te 5p.", "The remaining notes are on the crystal's structure and ground state.", "Few compounds of Pa have been made, so a missing competing phase is likelier than usual.", "The gap in r²SCAN+rVV10 is typically 20 to 30% too narrow, by our tests.", "With spin–orbit coupling a gap in r²SCAN+rVV10 is usually too narrow, so it needn't be nearer the real one than the gap without."], "structure": {"cell": {"a": 7.929, "b": 13.712, "c": 9.206, "beta": 106.54}, "sites": [["Cs", "2a", 0, 0, 0], ["Cs", "4g", 0, 0.3256, 0], ["Ca", "4h", 0, 0.1656, 0.5], ["Pa", "2d", 0, 0.5, 0.5], ["Te", "4i", 0.2499, 0, 0.6952], ["Te", "8j", 0.2217, 0.3417, 0.691]], "relaxed_in": "r²SCAN+rVV10", "starting_structure": "a calculated one from the Alexandria database"}, "values": {"filled_shells": {"Cs 5p": {"electrons_per_atom": 6.0, "centre_eV": -8.23, "lower_mark_eV": -8.7, "upper_mark_eV": -8.0}, "Pa 6d": {"electrons_per_atom": 2.8, "centre_eV": null, "lower_mark_eV": null, "upper_mark_eV": -1.1}, "Pa 5f": {"electrons_per_atom": 1.7, "centre_eV": -0.49, "lower_mark_eV": -1.3, "upper_mark_eV": -0.1}, "Te 5s": {"electrons_per_atom": 1.8, "centre_eV": -9.59, "lower_mark_eV": -10.0, "upper_mark_eV": -8.6}, "Te 5p": {"electrons_per_atom": 4.9, "centre_eV": -1.04, "lower_mark_eV": -2.1, "upper_mark_eV": -0.2}}, "shares_within_0.3_eV_of_the_valence_band_top_percent": {"Te 5p": 83, "Pa 5f": 9, "Ca 3d": 5, "Pa 6d": 1, "the rest": 3}, "shares_within_0.3_eV_of_the_conduction_band_bottom_percent": {"Pa 5f": 93, "Te 5p": 4, "Ca 3d": 1, "the rest": 2}, "shares_of_the_highest_filled_state_percent": {"Te 5p": 68, "Pa 5f": 30, "the rest": 1}, "shares_of_the_lowest_empty_state_percent": {"Pa 5f": 98, "Ca 3d": 1, "the rest": 1}}, "ground_state": {"method": "r²SCAN+rVV10", "program": "our DFT code", "energy_above_hull_meV_per_atom": 0, "magnetic_order": "none"}, "notes_on_the_results": {"notes": ["Part of Pa 6d lies far down, among the s bands, which pull its lower mark down to −9.7 eV, and can pull its centre too, which comes out at −2.62 eV, so neither is given as a value.", "The highest energy at which Cs 5p holds most of the states is −7.82 eV, and the next band begins 5.20 eV above that."]}, "run_times": {"this_property": ["Our DFT code, r²SCAN+rVV10 single point with density of states, 2 runs (12 atoms, 48 k-points, 567-point k-mesh for the density of states): 52 to 98 s each on 16 vCPUs.", "Of these, the runs added for the analysis of the shells (methods run: r²SCAN+rVV10) used 26 vCPU-minutes.", "Of these, the runs added for the analysis of the band edges (methods run: r²SCAN+rVV10) used 14 vCPU-minutes.", "A calculation may also rest on runs that weren't added for it."]}}